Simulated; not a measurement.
{"formula": "CuMg2GaS4", "space_group": "I-42m", "property": "surface energy and band edges", "of": {"face": "(1 0 1)", "termination": "half a plane of Cu, with S at 0.68 Å beneath it as cut"}, "method": {"name": "r²SCAN on a slab, with HSE06 for the band edges that are marked so", "program": "dft", "known_error": "In our tests on ten faces, ionisation energies were on average 0.4 eV off in HSE06 and 0.8 in r²SCAN, and up to 1.1 and 1.7 too low (MgO), and seven faces' affinities 0.3 and 0.4 eV off on average, and up to 0.9 and 1.2; the surface energy is untested."}, "notes": ["The cut leaves half of one plane on each side, and a face that ends in a whole plane can have very different values.", "The cut breaks 6.0 Cu–S (2.34 Å) and 6.0 Mg–S (2.43 Å) bonds per nm², for the two new faces together.", "The slab is bare and stoichiometric. A learned potential (PET-OMat) chose its cut and starting positions, from which r²SCAN relaxed it, with its middle held. A reconstruction may have been missed.", "The remaining notes are on the crystal's structure and ground state.", "r²SCAN puts Cu's and Ag's filled d levels too high, so such a compound's gap is typically 0.6 to 1.1 eV too narrow, and can close."], "caution": "Some of these results are doubtful; see the notes after them.", "structure": {"cell": {"a": 5.494, "c": 10.919}, "sites": [["Cu", "2a", 0, 0, 0], ["Mg", "4d", 0, 0.5, 0.25], ["Ga", "2b", 0, 0, 0.5], ["S", "8i", 0.2464, 0.2464, 0.384]], "relaxed_in": "r²SCAN", "starting_structure": "a calculated one, made by putting other elements into a structure from the Materials Project or the Crystallography Open Database and relaxing it with the learned potential PET-OMat", "slab": {"atoms": 80, "thickness_A": 24.5, "surface_cell": {"a": 5.49, "b": 12.22, "gamma": 90.0}}}, "values": {"surface_energy_J_per_m2": 0.68, "ionisation_energy_eV": 5.46, "electron_affinity_eV": 3.4, "ionisation_energy_hse06_eV": 6.17, "electron_affinity_hse06_eV": 3.21, "gap_at_face_eV": 2.06, "tensile_surface_stress_averaged_over_directions_N_per_m": -0.2, "outer_atoms_move_out_from_slab_middle_A": {"Cu": -0.97}}, "ground_state": {"method": "r²SCAN", "program": "dft", "energy_above_hull_meV_per_atom": 38, "magnetic_order": "none"}, "notes_on_the_results": {"notes": ["Relaxing moves Cu atoms by up to 1.1 Å, so the values are of a face that has rearranged, and may no longer end as it was cut."]}, "run_times": {"this_property": ["The learned potential PET-OMat, first guess at the structure, which DFT may not use (8 atoms): 13 s on 4 vCPUs (AMD EPYC).", "The learned potential PET-OMat, screening and relaxations of candidate slabs, 3 runs (at most 128 atoms): from 50 s (1 face) to 5.3 min (13 faces) on 16 vCPUs, summing to 7.4 min.", "r²SCAN single point, 11 runs: from 8 s (40 atoms, 9 k-points, cell with vacuum) to 2.8 min (64 atoms, 49 k-points, cell with vacuum) on 16 vCPUs, summing to 8.0 min.", "r²SCAN single point, 9 runs: from 16 s (8 atoms, 80 k-points) to 92 s (32 atoms, 16 k-points, cell with vacuum) on 4 vCPUs (Intel Xeon), summing to 7.0 min.", "r²SCAN single point, 2 runs: 13 s (8 atoms, 63 k-points) and 32 s (24 atoms, 9 k-points, cell with vacuum) on 4 vCPUs (Intel Xeon).", "r²SCAN relaxation in a fixed cell (24 atoms, 9 k-points, cell with vacuum, 5 steps): 29 s on 4 vCPUs (Intel Xeon 6975P-C).", "r²SCAN relaxation in a fixed cell, 7 runs (cell with vacuum): from 13 s (48 atoms, 9 k-points, 4 steps) to 58 s (80 atoms, 6 k-points, 4 steps) on 16 vCPUs, summing to 3.5 min.", "r²SCAN single point with band energies, 4 runs (cell with vacuum): from 35 s (64 atoms, 9 k-points, bands at 16 k-points) to 3.3 min (80 atoms, 8 k-points, bands at 18 k-points) on 16 vCPUs, summing to 6.0 min.", "r²SCAN single point with band energies (8 atoms, 75 k-points, bands at 1 k-point): 8 s on 4 vCPUs (Intel Xeon).", "HSE06 single point with band energies (8 atoms, 75 k-points, bands at 2 k-points): 17 s on 16 vCPUs (AMD EPYC).", "HSE06 single point, 4 runs (cell with vacuum): from 41 s (24 atoms, 4 k-points) to 2.3 min (48 atoms, 4 k-points) on 16 vCPUs (Intel Xeon), summing to 5.8 min.", "Together these used 8.8 vCPU-hours.", "These runs were for 5 cuts of its faces together."]}}